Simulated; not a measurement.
{"formula": "Sc4CoNi2Pd", "space_group": "R-3m", "property": "magnetocrystalline anisotropy and orbital moments", "method": {"name": "r²SCAN with spin–orbit coupling, in the projected form, by second variation, summed by tetrahedra", "program": "dft", "known_error": "On 20 ferromagnetic metals in our tests, given their measured structures and orders, it had the measured easy direction for 16 and the anisotropy constant within a factor of two for 10, but another order can reverse its sign. r²SCAN has no unique form for spins that can tilt. On 60 random magnets with small cells, in the DFT code but with smearing, older PAW data and coarser k-meshes, the spin–orbit part in its multicollinear form, which we trust less, differed from the projected form's by a median of 21%, and had the other sign for 6. In the projected form, second variation came within 10% of self-consistent runs for 56 of the 58 of those that had both."}, "notes": ["The anisotropy is for 0 K, and includes the dipolar energy. We haven't tested the orbital moments against measurements.", "An element's sites are numbered as they come in the structure.", "The remaining notes are on the crystal's structure and ground state.", "r²SCAN puts the magnetic metals Cr, Fe and Co too low in energy beside many of their compounds, so one that has been made can seem unstable, most of all where that element is among its competing phases.", "r²SCAN can give a metal moments that are too large, or that the real one lacks, and can choose the wrong order."], "values": {"anisotropy_constant_MJ_per_m3": -0.02, "anisotropy_energy_meV_per_magnetic_atom": -0.016, "easy_plane_at_right_angles_to": "c", "direction_is_clear_of_the_k_point_error": true, "orbital_moments_μB": {"spins along c": {"Sc1": -0.003, "Sc2": -0.007, "Co": 0.049, "Ni": 0.027}, "spins along a": {"Sc1": -0.001, "Sc2": -0.004, "Co": 0.049, "Ni": 0.027}}}, "structure": {"cell": {"a": 4.513, "c": 22.099}, "sites": [["Sc", "6c", 0, 0, 0.1221], ["Sc", "6c", 0, 0, 0.3722], ["Co", "3a", 0, 0, 0], ["Ni", "6c", 0, 0, 0.2507], ["Pd", "3b", 0, 0, 0.5]], "relaxed_in": "r²SCAN", "starting_structure": "a calculated one from the Alexandria database"}, "ground_state": {"method": "r²SCAN", "program": "dft", "energy_above_hull_meV_per_atom": 25, "magnetic_order": "antiferromagnetic"}, "notes_on_the_results": {"notes": ["In the calculated order, spins are parallel out to 4.51 Å, and opposed in half of the Co–Co pairs at 7.82 Å and in half at 9.02 Å. The real crystal's pattern can be another.", "Spin–orbit coupling is added to the collinear state by second variation. In r²SCAN the spin moments within atomic spheres are Sc1 ±0.08, Sc2 ±0.14, Co ±1.42, Ni ±0.40 μB. The magnetic atoms are taken to be those of Co.", "The spins lie in the plane at right angles to c. Along c they cost 0.0163 meV per magnetic atom more, so K = −0.0201 MJ/m³, to within about 0.0084 from the k-points and how they are summed.", "In meV per magnetic atom, the energy along a less that along c is made of −0.0106 from spin–orbit coupling in second variation with smearing, −0.0007 from removing the smearing and −0.0050 from the dipolar fields between the atoms (without a sample's shape). Half the change in each element's spin–orbit energy is Sc −0.0007, Co +0.0061, Ni −0.0207, Pd +0.0045. That splits what two elements cause together equally between them, and would add up to the first part if second order were exact.", "Orbital moments are means over a site's atoms, projected on orthogonalised (Löwdin) atomic orbitals, in second variation, and positive where parallel to the atom's spin.", "The dipolar part is summed over the spin density of the run without spin–orbit coupling. It leaves out each atom's field on itself, taking an atom to be all the points that lie nearest to it. With touching spheres as the atoms, it would be −0.0054 meV per magnetic atom, in place of −0.0050.", "In its projected form, r²SCAN sees the spin density only along the direction that is being tested, so a tilt of the spins away from that direction has no exchange field.", "The finest k-mesh has 1,024 points. The directions' energies are summed on it by tetrahedra, which have no smearing but converge more slowly with the k-mesh. The density, the spin and orbital moments and the elements' shares have a Gaussian smearing of 0.1 eV. The PAW data and the cutoff, of 561 eV, are the defaults of the DFT code."]}, "run_times": {"this_property": ["r²SCAN single point (16 atoms, 128 k-points, spin-polarised): 38 s on 4 vCPUs (Intel Xeon).", "NumPy and SciPy, dipolar sum over the spin density: 9 s on 4 vCPUs (Intel Xeon).", "r²SCAN single point with force-theorem magnetic anisotropy, continued from the converged state, 2 runs (16 atoms, 128 k-points, spin-polarised): 82 s and 4.0 min (1,024-point k-mesh for the non-self-consistent bands) on 4 vCPUs (Intel Xeon).", "Together these used 25 vCPU-minutes."]}}